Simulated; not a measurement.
{"formula": "Ca2(Se2O5)(SeO3)", "space_group": "P-1", "property": "lattice thermal conductivity", "of": {"temperature_K": 300}, "method": {"name": "the phonons' Boltzmann equation with three-phonon, four-phonon and isotope scattering, and wave-like tunnelling between branches, on forces from r²SCAN", "program": "The DFT code, phono3py 4.13 and FourPhonon 1.3, with our own scripts for the force constants", "known_error": "In our test of r²SCAN near 300 K on 44 crystals that are bonded in three dimensions, it lay typically 13% above single crystals' measured values and 50% above polycrystals', and one in ten was off by a factor of 2."}, "notes": ["The crystal is taken as perfectly ordered, and any mixing of its elements on one kind of site, as in a solid solution, would usually lower the conductivity, and greatly if their masses differ widely.", "The conductivity is a mean over directions, for the perfect lattice as it is at 0 K, whether or not that survives to this temperature.", "The force constants were fitted to the forces in 142 randomly displaced supercells, with Born charges found by perturbation theory with r²SCAN.", "The strongest bonds set the cubic forces' share, which says little of a loosely held atom.", "The carriers' medians are weighted by the heat that each mode carries, and that of the free path needn't be the product of the other two. These medians follow whichever modes still carry the heat, so more scattering can raise them.", "Branches are counted from the lowest at each wavevector.", "The phonons' mesh has 225 wavevectors, and a listed mode's share of the heat is that of all its equivalent wavevectors together. The modes nearest Γ also stand for the longer waves that the mesh misses, so their shares, and those of the lowest frequencies, depend on the mesh. The four-phonon rates are sampled at random, so the lifetime and share of a mode that is scattered mostly that way can be far off.", "Tunnelling between branches is in the conductivity, and is left out of the shares of the heat and of the medians.", "The grains' walls are taken to scatter every phonon. The values by axis within one grain have the bulk crystal's tunnelling.", "An element's sites are numbered in the order in which the structure lists them.", "Wavevectors q are in the reciprocal axes of the conventional cell.", "The remaining notes are on the crystal's structure and ground state.", "The gap in r²SCAN is typically 20 to 30% too narrow, by our tests."], "structure": {"cell": {"a": 5.521, "b": 8.255, "c": 8.725, "alpha": 92.8, "beta": 95.91, "gamma": 97.33}, "sites": [["Ca", "2i", 0.2079, 0.3392, 0.0381], ["Ca", "2i", 0.258, 0.5442, 0.6525], ["Se", "2i", 0.225, 0.1774, 0.4207], ["Se", "2i", 0.2734, 0.9435, 0.8177], ["Se", "2i", 0.3242, 0.6899, 0.2396], ["O", "2i", 0.0054, 0.0222, 0.3112], ["O", "2i", 0.0484, 0.3147, 0.4782], ["O", "2i", 0.0484, 0.5733, 0.1788], ["O", "2i", 0.1819, 0.7547, 0.8702], ["O", "2i", 0.2486, 0.0731, 0.9628], ["O", "2i", 0.3674, 0.2668, 0.2798], ["O", "2i", 0.4114, 0.6267, 0.4159], ["O", "2i", 0.4903, 0.4178, 0.86]], "relaxed_in": "r²SCAN", "starting_structure": "a calculated one from the Materials Project"}, "values": {"conductivity_W_per_m_K": 1.5, "conductivity_by_axis_W_per_m_K": {"a": 1.7, "b": 1.1, "c": 1.5}, "principal_conductivities_W_per_m_K": [1.0, 1.6, 1.8], "isotopically_pure_conductivity_W_per_m_K": 1.5, "conductivity_in_100_nm_grains_W_per_m_K": 1.2, "conductivity_by_axis_within_one_100_nm_grain_W_per_m_K": {"a": 1.4, "b": 0.9, "c": 1.3}, "frequency_below_which_heat_is_carried_in_100_nm_grains_cm-1": {"50%": 44, "90%": 198}, "percent_of_heat_by_the_lowest_three_branches_in_100_nm_grains": 63, "lattice_thermal_diffusivity_mm2_per_s": 0.68, "isochoric_heat_capacity_MJ_per_m3_K": 2.13, "heat_carriers": {"median_free_path_nm": 20, "median_speed_km_per_s": 2.2, "median_lifetime_ps": 7.7, "percent_of_heat_capacity_that_carries_half_the_heat": 0.54}, "frequency_below_which_heat_is_carried_cm-1": {"50%": 38, "90%": 163}, "percent_of_heat_by_frequency_cm-1": {"0 to 50": 66, "50 to 100": 17, "100 to 150": 7, "150 to 200": 3, "200 to 250": 2, "250 to 300": 1, "over 300": 5}, "percent_of_heat_by_branch": {"1": 25, "2": 24, "3": 20, "4": 4, "5": 2, "6": 2, "7 to 78": 21}, "modes_that_carry_the_most_heat": [{"branch": 3, "at": "q = (0, 0, 1/5)", "equivalent_wavevectors": 2, "frequency_cm-1": 35, "speed_km_per_s": 3.9, "lifetime_ps": 14, "percent_of_heat": 3.4}, {"branch": 1, "at": "q = (1/9, 0, 0)", "equivalent_wavevectors": 2, "frequency_cm-1": 16, "speed_km_per_s": 2.4, "lifetime_ps": 43, "percent_of_heat": 3.1}, {"branch": 3, "at": "q = (1/9, 0, 0)", "equivalent_wavevectors": 2, "frequency_cm-1": 32, "speed_km_per_s": 4.4, "lifetime_ps": 12, "percent_of_heat": 2.9}, {"branch": 3, "at": "q = (1/9, −1/5, 0)", "equivalent_wavevectors": 2, "frequency_cm-1": 39, "speed_km_per_s": 4.1, "lifetime_ps": 12, "percent_of_heat": 2.8}, {"branch": 2, "at": "q = (1/9, 0, 0)", "equivalent_wavevectors": 2, "frequency_cm-1": 20, "speed_km_per_s": 3.0, "lifetime_ps": 24, "percent_of_heat": 2.8}, {"branch": 2, "at": "q = (0, 1/5, 0)", "equivalent_wavevectors": 2, "frequency_cm-1": 21, "speed_km_per_s": 2.6, "lifetime_ps": 23, "percent_of_heat": 2.6}, {"branch": 2, "at": "q = (0, 0, 1/5)", "equivalent_wavevectors": 2, "frequency_cm-1": 23, "speed_km_per_s": 2.9, "lifetime_ps": 19, "percent_of_heat": 2.6}, {"branch": 3, "at": "q = (0, 1/5, 0)", "equivalent_wavevectors": 2, "frequency_cm-1": 30, "speed_km_per_s": 3.5, "lifetime_ps": 11, "percent_of_heat": 2.2}], "heat_capacity_weighted_anharmonic_linewidth_percent_of_frequency": 3.4, "cubic_forces_at_classical_thermal_displacements_percent_of_harmonic": 16, "four_phonon_percent_of_heat_carrying_phonons_scattering": 17, "tunnelling_percent_of_conductivity": 22}, "ground_state": {"method": "r²SCAN", "program": "dft", "energy_above_hull_meV_per_atom": 0, "magnetic_order": "none"}, "notes_on_the_results": {"notes": ["The direction of the lowest principal value lies 17° from b.", "The conductivity would be 18% higher without four-phonon scattering, and unchanged in the relaxation-time approximation.", "Our own correction for the longest sound waves, which phono3py's mesh samples poorly, gives 14% of the conductivity.", "Tunnelling isn't calculated again for the mean values without four-phonon scattering, with one isotope of each element and in grains, but is held at 0.32 W/(m K).", "By the fitted force constants, the lowest optical mode at Γ is 57 cm⁻¹, with 61% of its kinetic energy on Se (34% on Se2 and 20% on Se3) and 32% on O (17% on O5); and the lowest mode of the waves that double the cell, at q = (0, 1/2, 0), is 25 cm⁻¹, with 54% of its kinetic energy on Se (23% on Se3 and 16% on Se1), 27% on O and 19% on Ca (11% on Ca2). Under 40 cm⁻¹ the fit can be off by tens of cm⁻¹, and can hide a weak instability.", "A separate calculation of its harmonic spectrum, by frozen waves, found no imaginary mode at its own wavevectors."]}, "run_times": {"this_property": ["Drawing of randomly displaced supercells: 4 s on 4 vCPUs (Intel Xeon).", "r²SCAN single point, 146 runs: from 9 s (78 atoms, 3 k-points) to 44 s (130 atoms, 6 k-points) on 16 vCPUs (AMD EPYC), summing to 51 min.", "r²SCAN DFPT permittivity and Born charges with their ground state (26 atoms, 24 k-points, further k-points of its own for the field's response): 26 s on 16 vCPUs (AMD EPYC).", "phono3py and FourPhonon, phonon Boltzmann transport with three-phonon scattering and randomly sampled four-phonon processes, after a fit of force constants to given forces (26 atoms, 225 three-phonon q-points): 20 min on 16 vCPUs (AMD EPYC).", "Together these used 19 vCPU-hours."]}}